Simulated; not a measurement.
{"material": "amorphous Hf₅₅Ta₃₄Y₁₁ oxide", "family": "amorphous high-κ oxides", "design": {"base": "Hf", "second": "Ta", "second_percent": 34, "third": "Y", "third_percent": 11, "fourth": null, "fourth_percent": 0, "nitrogen": 0}, "nominal_atomic_percent": {"Hf": 17.66, "O": 67.9, "Ta": 10.91, "Y": 3.53}, "method": "One cell of this glass, which learned potentials quenched from the melt and DFT then relaxed. One cell's values scatter about the glass's. Springs kept the hot anions from pairing. So fast a quench leaves more disorder than a real glass has, and the composition may really crystallise or unmix. VASP then calculated the cells in r²SCAN+rVV10 at one k-point, without spin. A learned potential proposes how the ions follow a strain or a field, and directions in which it slides are pinned. That can leave one cell's modulus a fifth too high. The moduli are Voigt's averages, an upper bound. Neighbours are counted within 1.32 times the cation's usual distance to its three nearest anions, and their means are over the cations. The mean bond length averages each kind of bond's median. The formation energy is from the elements' crystals and molecules, with no correction. The electrons' responses are plain r²SCAN's. The spectrum is of independent electrons on a finer mesh, with the empty bands raised by HSE06's shift. Tauc's line is fitted where α is 30,000 to 200,000 per cm, and no gap is given where it ends well below the cells' lowest transitions. The index is at 633 nm, from ε∞ in a finite field, with that spectrum's dispersion.", "check_against_measurements": {"summary": "Against measurements on dense films and bulk glasses of oxides and oxynitrides, this method's mean error, and its root-mean-square error in a change, were: density 1% low and 5% (45 cases); Young's modulus 18% low and 21% (29 cases); index 1% high and 3% (34 cases); dielectric constant κ 3% low and 37% (76 cases); Tauc gap 13% low and 23% (31 cases, and 1 with no value). Over amorphous materials of all sorts, they were 1% high and 2% for 50 bond lengths, and 1% high and 13% for 53 coordination numbers. No formation energy or thermal conductivity was compared.", "properties": {"density": {"bar": "met", "least_change_taken_as_resolved": "12%"}, "Young's modulus": {"bar": "missed, with an error in a change of 21% (23% among films), against a bar of 11% and 64% for predicting no change", "least_change_taken_as_resolved": "26%"}, "refractive index": {"bar": "missed, with an error in a change of 4.1% among films, against a bar of 3.5% and 19% for predicting no change", "least_change_taken_as_resolved": "7%"}, "dielectric constant κ": {"bar": "missed, with an error in a change of 37% (45% among films), against a bar of 15% and 90% for predicting no change", "least_change_taken_as_resolved": "57%"}, "Tauc gap": {"bar": "missed, with an error in a change of 23%, against a bar of 9% and 39% for predicting no change", "least_change_taken_as_resolved": "26%"}, "mean bond length": {"bar": "missed, with an error in a change of 2.7% among films, against a bar of 2% and 22% for predicting no change", "least_change_taken_as_resolved": "4%"}, "mean coordination number": {"bar": "missed, with an error in a change of 13% (15% among films), against a bar of 10% and 69% for predicting no change", "least_change_taken_as_resolved": "17%"}}}, "atoms_in_the_cell": {"Hf": 18, "O": 68, "Ta": 11, "Y": 3}, "density_g_per_cm3": 8.773, "youngs_modulus_gpa": 162.628, "mean_coordination": 6.5, "mean_bond_length_angstrom": 2.091, "formation_energy_ev_per_atom": -3.51, "bulk_modulus_gpa": 145.564, "shear_modulus_gpa": 61.892, "failures": [], "structure_from_the_learned_potential": {"cubic_cell_side_angstrom": 10.856, "positions_angstrom": {"Hf": [[5.571, 5.008, 8.245], [5.37, 9.865, 9.858], [3.418, 0.567, 2.019], [2.824, 5.881, 6.899], [4.479, 0.228, 7.003], [10.194, 5.054, 1.693], [8.513, 10.788, 1.308], [0.278, 6.845, 4.24], [6.161, 8.124, 6.338], [6.503, 0.197, 4.137], [2.797, 7.348, 9.871], [1.435, 0.722, 6.409], [7.78, 2.129, 6.827], [10.24, 8.288, 0.11], [9.566, 1.005, 9.188], [4.927, 8.346, 1.886], [8.184, 5.483, 6.315], [8.192, 8.095, 3.4]], "O": [[6.738, 6.52, 7.413], [1.924, 0.265, 0.522], [9.036, 10.009, 3.177], [0.533, 2.365, 5.409], [2.69, 9.997, 6.106], [3.07, 3.733, 4.019], [10.317, 5.426, 5.384], [1.406, 4.334, 7.291], [4.492, 1.799, 0.537], [4.464, 10.085, 0.866], [9.241, 1.669, 0.261], [1.604, 6.731, 8.31], [0.323, 10.719, 8.027], [1.015, 5.762, 2.712], [8.77, 3.503, 5.568], [10.804, 10.627, 5.349], [4.288, 7.331, 3.582], [8.827, 7.335, 9.768], [5.81, 3.993, 3.801], [7.418, 6.866, 4.957], [2.251, 2.717, 1.206], [4.754, 1.397, 3.601], [7.491, 1.162, 2.624], [5.038, 9.819, 5.337], [0.128, 6.409, 0.238], [5.228, 0.838, 8.887], [8.178, 0.971, 5.155], [6.711, 3.239, 0.801], [4.226, 7.529, 6.164], [0.621, 1.514, 9.811], [6.491, 9.339, 2.907], [4.091, 6.38, 8.537], [9.514, 6.621, 2.913], [7.49, 9.41, 5.309], [10.777, 3.22, 2.436], [7.599, 2.185, 8.97], [3.419, 7.233, 0.942], [10.764, 3.782, 0.055], [9.612, 10.165, 10.365], [8.349, 5.368, 0.806], [4.281, 4.414, 6.501], [3.417, 9.309, 9.416], [6.487, 6.537, 2.021], [8.485, 0.187, 7.573], [2.517, 4.904, 10.242], [1.736, 0.365, 3.241], [2.18, 6.467, 5.101], [5.726, 9.402, 7.85], [4.905, 3.447, 9.505], [10.37, 0.742, 2.147], [1.12, 8.767, 9.951], [1.526, 8.629, 4.098], [3.305, 1.704, 5.961], [9.552, 5.042, 7.735], [9.906, 2.425, 7.643], [5.878, 1.491, 6.099], [0.244, 8.908, 1.86], [3.772, 9.664, 3.12], [9.136, 8.331, 7.177], [4.514, 4.582, 1.471], [5.97, 8.199, 10.822], [2.713, 0.656, 8.182], [6.84, 0.232, 10.838], [6.405, 5.638, 9.931], [8.376, 4.137, 2.932], [8.41, 8.471, 1.222], [9.899, 8.413, 4.658], [6.911, 4.015, 7.059]], "Ta": [[10.664, 3.762, 6.442], [0.248, 10.032, 3.341], [7.444, 6.849, 0.018], [0.371, 2.088, 0.893], [3.358, 8.666, 4.753], [3.619, 3.622, 0.186], [6.731, 4.562, 2.199], [6.215, 2.004, 10.288], [1.689, 10.587, 9.534], [4.404, 2.972, 4.908], [9.162, 9.798, 6.213]], "Y": [[0.279, 5.2, 9.276], [9.223, 2.245, 3.667], [3.115, 5.661, 2.886]]}}, "structure_relaxed_by_dft": {"cubic_cell_side_angstrom": 10.747, "positions_angstrom": {"Hf": [[5.463, 4.935, 8.155], [5.276, 9.743, 9.749], [3.397, 0.611, 2.016], [2.766, 5.897, 6.881], [4.42, 0.203, 6.939], [10.198, 4.997, 1.68], [8.412, 10.636, 1.325], [0.265, 6.808, 4.215], [6.218, 8.063, 6.313], [6.369, 0.232, 4.035], [2.58, 7.135, 9.899], [1.405, 0.711, 6.362], [7.678, 2.033, 6.789], [10.234, 8.206, 0.214], [9.494, 0.994, 9.103], [4.872, 8.305, 1.855], [7.939, 5.268, 6.045], [8.034, 7.963, 3.309]], "O": [[6.59, 6.308, 7.21], [1.833, 0.321, 0.568], [9.065, 9.794, 3.172], [0.48, 2.307, 5.294], [2.653, 9.887, 6.097], [3.052, 3.703, 3.966], [10.169, 5.256, 5.164], [1.334, 4.313, 7.248], [4.492, 1.793, 0.573], [4.358, 10.005, 0.82], [9.155, 1.672, 0.275], [1.454, 6.691, 8.198], [0.352, 10.58, 7.975], [1.058, 5.691, 2.717], [8.619, 3.326, 5.493], [10.675, 10.464, 5.3], [4.379, 7.28, 3.598], [8.973, 7.092, 9.664], [5.825, 3.981, 3.842], [7.255, 6.709, 4.766], [2.263, 2.719, 1.245], [4.703, 1.411, 3.527], [7.497, 1.191, 2.645], [4.968, 9.7, 5.268], [0.446, 6.41, 0.216], [5.219, 0.851, 8.804], [8.148, 0.778, 5.142], [6.721, 3.212, 0.849], [4.164, 7.449, 6.205], [0.65, 1.56, 9.673], [6.492, 9.393, 2.649], [3.973, 6.279, 8.533], [9.522, 6.696, 2.765], [7.292, 9.266, 4.968], [10.716, 3.185, 2.414], [7.583, 2.176, 8.898], [3.395, 7.16, 1.012], [10.679, 3.801, 0.022], [9.593, 10.065, 10.322], [8.332, 5.31, 0.802], [4.154, 4.369, 6.45], [3.34, 9.192, 9.325], [6.545, 6.553, 2.006], [8.444, 0.172, 7.515], [2.536, 4.914, 10.203], [1.758, 0.509, 3.302], [2.186, 6.448, 5.032], [5.58, 9.33, 7.756], [4.896, 3.404, 9.449], [10.289, 0.725, 2.124], [1.1, 8.689, 9.855], [1.48, 8.579, 4.149], [3.254, 1.693, 5.886], [9.303, 5.025, 7.487], [9.824, 2.429, 7.589], [5.827, 1.419, 5.965], [0.435, 8.83, 1.873], [3.702, 9.571, 3.087], [8.188, 8.396, 7.077], [4.573, 4.576, 1.495], [5.951, 8.107, 10.683], [2.714, 0.712, 8.113], [6.789, 0.201, 0.006], [6.42, 5.586, 9.779], [8.387, 4.165, 2.979], [8.347, 8.408, 1.133], [9.652, 8.142, 4.908], [6.701, 3.834, 6.936]], "Ta": [[10.551, 3.725, 6.343], [0.347, 10.006, 3.321], [7.452, 6.788, 10.725], [0.39, 2.055, 0.852], [3.346, 8.536, 4.766], [3.622, 3.617, 0.229], [6.734, 4.547, 2.214], [6.202, 1.977, 10.213], [1.706, 10.485, 9.446], [4.364, 2.986, 4.925], [8.886, 9.71, 5.982]], "Y": [[10.722, 5.289, 9.12], [9.228, 2.201, 3.662], [3.146, 5.638, 2.894]]}}, "run_times": ["melt and quench on the learned potential PET-MAD-S 1.6, 6 runs (96 to 100 atoms): 3,642 to 4,443 s each on 4 vCPUs (Intel Xeon).", "r²SCAN+rVV10 relaxation in VASP, 6 runs (96 to 100 atoms): 297 to 1,042 s each on 16 vCPUs (AMD EPYC, Intel Xeon).", "r²SCAN response to a field in VASP, 4 runs (96 to 100 atoms): 1,102 to 2,541 s each on 16 vCPUs (AMD EPYC, Intel Xeon).", "r²SCAN+rVV10 force constants in VASP, 4 runs (96 to 100 atoms): 473 to 845 s each on 16 vCPUs (AMD EPYC).", "r²SCAN+rVV10 elastic constants in VASP, 6 runs (96 to 100 atoms): 691 to 1,638 s each on 16 vCPUs (AMD EPYC, Intel Xeon).", "HSE06 levels in VASP, 4 runs (96 to 100 atoms): 211 to 488 s each on 16 vCPUs (AMD EPYC, Intel Xeon).", "r²SCAN optical spectrum in VASP, 4 runs (96 to 100 atoms): 559 to 860 s each on 16 vCPUs (AMD EPYC, Intel Xeon)."]}